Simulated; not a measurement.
{"formula": "Rb2BrF", "space_group": "P4/nmm", "property": "spin–orbit splittings at the band edges", "method": {"name": "r²SCAN with spin–orbit coupling", "program": "dft", "known_error": "In our tests on 11 semiconductors with no atom heavier than tellurium, r²SCAN's split-off energies were typically 5% under the measured ones (in Carrier and Wei, arXiv:cond-mat/0403409), while its gaps are usually too narrow, and its spin splittings have had only one test against measurement (Sakano et al., arXiv:1205.3005)."}, "notes": ["The bands, and so the gap, were made self-consistent with spin–orbit coupling, with no atom moved.", "The crystal has an inversion, which with time reversal keeps every level twofold, so no band's spins are split.", "The remaining notes are on the crystal's structure and ground state.", "The gap of a halide in r²SCAN+rVV10 is typically 25 to 35% too narrow, by our tests."], "values": {"r²SCAN_gap_without_the_coupling_eV": 4.99, "r²SCAN_gap_with_the_coupling_eV": 4.84, "valence_top_at": "Γ", "conduction_bottom_at": "Γ", "valence_spin_splitting_meV": 0, "valence_spin_splitting_coefficient_α_eV_Å": 0, "conduction_spin_splitting_meV": 0, "conduction_spin_splitting_coefficient_α_eV_Å": 0}, "structure": {"origin_choice": 2, "cell": {"a": 5.043, "c": 9.942}, "sites": [["Rb", "2a", 0.75, 0.25, 0], ["Rb", "2c", 0.25, 0.25, 0.3504], ["Br", "2c", 0.25, 0.25, 0.698], ["F", "2c", 0.25, 0.25, 0.092]], "relaxed_in": "r²SCAN+rVV10", "starting_structure": "a calculated one from the Alexandria database"}, "ground_state": {"method": "r²SCAN+rVV10", "program": "dft", "energy_above_hull_meV_per_atom": 30, "magnetic_order": "none"}, "notes_on_the_results": {"notes": ["Without the coupling, neither edge is a threefold level that lies clear of the other bands, so no split-off energy is given."]}, "run_times": {"this_property": ["r²SCAN single point, 2 runs (8 atoms): 5 s (144 k-points) and 6 s (75 k-points) on 4 vCPUs.", "r²SCAN single point with band energies, 2 runs (8 atoms, 75 k-points): 6 s (bands at 3 k-points) and 10 s (bands at 43 k-points) on 4 vCPUs (Intel Xeon).", "r²SCAN+SOC single point with band energies (8 atoms, 75 k-points, with a search for the band edges over many further k-points): 10 s on 16 vCPUs (Intel Xeon).", "Together these used 4.5 vCPU-minutes."]}}